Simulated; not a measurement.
{"formula": "Ca2GaAl3", "space_group": "Pmm2", "property": "relaxed structure and formation energy", "method": {"name": "r²SCAN", "program": "dft", "known_error": "On alloys and other crystals with few anions or none in our tests, it missed measured formation enthalpies by 0.05 eV per atom and volumes by 1.5% on average. Its competing phases and elements may have used any of our builds. Put on one zero, their energies agreed within 0.13 meV per atom in nine of ten, but about one magnetic run in fifty ended in another state."}, "notes": ["A learned potential took the relaxation's first steps, and DFT finished it. No distortion of lower symmetry was looked for, except any that an order of spins or orbitals brings, so the crystal may be unstable against one.", "The hull is built from a list of measured and predicted phases of these elements, in the same method. Most of those were relaxed by a learned potential and then loosely by DFT, which in a few left the potential's cell as it was.", "The states at the Fermi level are averaged over about 0.1 eV.", "A label such as Ca1 counts that element's sites, in the structure's order.", "The formation energy is relative to fcc Ca, α-Ga and fcc Al."], "caution": "Some of these results are doubtful; see the notes after them.", "values": {"formation_energy_eV_per_atom": -0.356, "energy_above_hull_meV_per_atom": 66, "cohesive_energy_eV_per_atom": 3.32, "band_gap_eV": 0.0, "states_at_fermi_level_per_eV_per_atom": 0.41, "unenhanced_sommerfeld_coefficient_mJ_per_K2_per_mol_of_atoms": 0.97, "density_g_per_cm3": 2.8, "volume_Å3_per_atom": 22.82, "magnetic_order": "none", "dimensions_of_bonding": 3, "is_polar": true, "nearest_neighbours_Å": {"Ga–Al": 2.58, "Al–Al": 2.6, "Ca–Al": 3.21, "Ca–Ga": 3.22}, "neighbours": {"Ca1": "2 Ga at 3.22 Å and 10 Al (4 at 3.24, 4 at 3.26 and 2 at 3.29 Å)", "Ca2": "8 Al (2 at 3.21, 4 at 3.25 and 2 at 3.27 Å) and 4 Ga at 3.24 Å", "Ga": "3 Al (1 at 2.58 and 2 at 2.59 Å) and 6 Ca (2 at 3.22 and 4 at 3.24 Å)", "Al1": "1 Ga at 2.58 Å, 2 Al at 2.60 Å and 6 Ca (4 at 3.25 and 2 at 3.29 Å)", "Al2": "2 Ga at 2.59 Å, 1 Al at 2.62 Å and 6 Ca (2 at 3.21 and 4 at 3.24 Å)", "Al3": "3 Al (2 at 2.60 and 1 at 2.62 Å) and 6 Ca (4 at 3.26 and 2 at 3.27 Å)"}, "shortest_distances_of_other_pairs_Å": {"Ca–Ca": 3.9, "Ga–Ga": 3.9}, "lowest_mixture_of_other_formulas": [{"formula": "CaAl2", "space_group": "Fd-3m", "share_of_atoms": 0.75, "formation_energy_eV_per_atom": -0.363, "structure_is_from": "the Materials Project"}, {"formula": "CaGa2", "space_group": "P6_3/mmc", "share_of_atoms": 0.25, "formation_energy_eV_per_atom": -0.601, "structure_is_from": "the Materials Project"}], "energy_above_that_mixture_meV_per_atom": 66}, "structure": {"cell": {"a": 3.903, "b": 4.501, "c": 7.793}, "sites": [["Ca", "1a", 0, 0, 0], ["Ca", "1b", 0, 0.5, 0.4923], ["Ga", "1c", 0.5, 0, 0.3294], ["Al", "1c", 0.5, 0, 0.6605], ["Al", "1d", 0.5, 0.5, 0.1647], ["Al", "1d", 0.5, 0.5, 0.8287]], "relaxed_in": "r²SCAN", "before_relaxation": {"source": "a calculated one from the Alexandria database", "space_group": "Pmm2", "cell": {"a": 3.721, "b": 4.582, "c": 7.91}, "sites": [["Ca", "1a", 0, 0, 0], ["Ca", "1b", 0, 0.5, 0.4943], ["Ga", "1c", 0.5, 0, 0.3306], ["Al", "1c", 0.5, 0, 0.6629], ["Al", "1d", 0.5, 0.5, 0.1648], ["Al", "1d", 0.5, 0.5, 0.8296]]}}, "notes_on_the_results": {"notes": ["Another structure of this formula, one from Alexandria in space group R-3m, lies 43 meV per atom below the crystal. That structure has a formation energy of −0.399 eV per atom and 20.9 Å³ per atom, and is listed with 6 atoms in its primitive cell. On its own mesh of k-points, that structure's gap is zero in r²SCAN.", "No lower state came from starting with parallel or opposed spins."]}, "run_times": {"relaxation_and_ground_state": ["The learned potential PET-MAD, first guess at the structure, which DFT may not use (6 atoms): 16 s on 4 vCPUs (AMD EPYC).", "r²SCAN single point, 9 runs: from 11 s (6 atoms, 252 k-points, light settings) to 45 s (12 atoms, 128 k-points, spin-polarised, light settings) on 4 vCPUs (Intel Xeon), summing to 3.2 min.", "r²SCAN single point, 2 runs (12 atoms, spin-polarised, light settings): 13 s (126 k-points) and 21 s (128 k-points) on 16 vCPUs (Intel Xeon).", "r²SCAN relaxation (6 atoms, 280 k-points, 6 steps): 24 s on 4 vCPUs (Intel Xeon).", "r²SCAN relaxation (6 atoms, 700 k-points, 6 steps): 18 s on 16 vCPUs (Intel Xeon).", "r²SCAN single point with band energies (6 atoms, 320 k-points, bands at 258 k-points): 8 s on 16 vCPUs (AMD EPYC).", "Together these used 32 vCPU-minutes."]}}